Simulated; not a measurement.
{"formula": "Co2GaAl", "space_group": "P4/mmm", "property": "plasma frequency and Fermi velocity", "method": {"name": "r²SCAN", "program": "The DFT code and BoltzTraP2 26.3.1", "known_error": "In our tests on 28 metals, its plasma frequencies missed the measured ones by 13% in the median and were mostly too high, most of all in the magnets Fe and FeSn, at 1.7 and 2.6 times the measured."}, "notes": ["BoltzTraP2 interpolated the bands from 369 irreducible k-points. The sums over the Fermi surface are at 300 K, without spin–orbit coupling. The plasma frequency is Drude's, unscreened. All electrons are taken to have one mean free path λ, which isn't calculated. Correlations that make electrons heavier are left out.", "These are the figures of the magnetic order that is given, and can change much with that order.", "The remaining notes are on the crystal's structure and ground state.", "r²SCAN can give a metal moments that are too large, or that the real one lacks, and can choose the wrong order."], "values": {"plasma_frequency_eV": 4.37, "rms_fermi_velocity_1e5_m_per_s": 5.44, "resistivity_times_mean_free_path_1e-16_ohm_m2": 14.7, "lowest_plasma_frequency_eV": 3.21, "highest_plasma_frequency_eV": 4.85, "resistivity_times_mean_free_path_along_best_axis_1e-16_ohm_m2": 11.7, "resistivity_times_mean_free_path_along_worst_axis_1e-16_ohm_m2": 30.5}, "structure": {"cell": {"a": 2.868, "c": 5.591}, "sites": [["Co", "2g", 0, 0, 0.2491], ["Ga", "1c", 0.5, 0.5, 0], ["Al", "1d", 0.5, 0.5, 0.5]], "relaxed_in": "r²SCAN", "starting_structure": "a calculated one from the Materials Project"}, "ground_state": {"method": "r²SCAN", "program": "dft", "energy_above_hull_meV_per_atom": 0, "magnetic_order": "antiferromagnetic"}, "notes_on_the_results": {"notes": ["The plasma frequency is 4.85 eV in the ab plane and 3.21 along c, with a root mean square of 4.37. On their own k-mesh, these sums have 0.28 states per eV and atom at the Fermi level.", "The resistivity times λ is 11.7 × 10⁻¹⁶ Ω m² in the ab plane and 30.5 along c, with a harmonic mean of 14.7."]}, "run_times": {"this_property": ["r²SCAN single point with band energies, 3 runs (4 atoms, 4,608 k-points, spin-polarised): from 32 s (bands at 369 k-points) to 74 s (bands at 160 k-points) on 4 vCPUs (Intel Xeon), summing to 2.5 min.", "BoltzTraP2, band interpolation and Boltzmann transport, 2 runs (4 atoms, 8 bands): 9 s (160 irreducible k-points) and 11 s (369 irreducible k-points) on 4 vCPUs (Intel Xeon).", "Together these used 11 vCPU-minutes."]}}